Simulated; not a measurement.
{"formula": "SrIr", "space_group": "P6_3/mmc", "property": "relaxed structure and formation energy", "method": {"name": "r²SCAN", "program": "our DFT code", "known_error": "On alloys and other crystals with few anions or none in our tests, it missed measured formation enthalpies by 0.05 eV per atom and volumes by 1.5% on average. Its competing phases and elements may have used any of our builds. Put on one zero, their energies agreed within 0.13 meV per atom in nine of ten, but about one magnetic run in fifty ended in another state."}, "notes": ["A learned potential took the relaxation's first steps, and DFT finished it. No distortion of lower symmetry was looked for, except any that an order of spins or orbitals brings, so the crystal may be unstable against one.", "The values with spin–orbit coupling rest on a further run, with no atom moved. All the others leave it out. In our tests on six compounds, our DFT code and VASP differed by 0.01 eV per atom on average in the coupling's effect on the formation energy.", "The hull is built from a list of measured and predicted phases of these elements, in the same method. Most of those were relaxed by a learned potential and then loosely by DFT, which in a few left the potential's cell as it was.", "In our tests the cohesive energies of 22 transition metals missed by 0.4 eV per atom on average, and a compound carries its elements' errors in proportion.", "The states at the Fermi level are averaged over about 0.1 eV.", "The formation energy is relative to fcc Sr (ferromagnetic in r²SCAN, unlike the real metal; the moments lower that metal by about 8 meV per Sr atom) and fcc Ir."], "structure": {"cell": {"a": 5.133, "c": 4.816}, "sites": [["Sr", "2c", "1/3", "2/3", 0.25], ["Ir", "2a", 0, 0, 0]], "relaxed_in": "r²SCAN", "before_relaxation": {"source": "a calculated one from the Alexandria database", "space_group": "P6_3/mmc", "cell": {"a": 5.123, "c": 4.913}, "sites": [["Sr", "2c", "1/3", "2/3", 0.25], ["Ir", "2a", 0, 0, 0]]}}, "values": {"formation_energy_eV_per_atom": -0.361, "energy_above_hull_meV_per_atom": 0, "cohesive_energy_eV_per_atom": 4.82, "band_gap_eV": 0.0, "states_at_fermi_level_per_eV_per_atom": 0.26, "unenhanced_sommerfeld_coefficient_mJ_per_K2_per_mol_of_atoms": 0.62, "density_g_per_cm3": 8.46, "volume_Å3_per_atom": 27.47, "magnetic_order": "none", "formation_energy_with_spin_orbit_eV_per_atom": -0.333, "band_gap_with_spin_orbit_eV": 0.0, "states_at_fermi_level_with_spin_orbit_per_eV_per_atom": 0.27, "dimensions_of_bonding": 3, "is_polar": false, "nearest_neighbours_Å": {"Ir–Ir": 2.41, "Sr–Ir": 3.2}, "neighbours": {"Sr": "6 Ir at 3.20 Å and 6 Sr at 3.82 Å", "Ir": "2 Ir at 2.41 Å (180° apart) and 6 Sr at 3.20 Å"}, "lowest_mixture_of_other_formulas": [{"formula": "SrIr2", "space_group": "P4_132", "share_of_atoms": 0.682, "formation_energy_eV_per_atom": -0.379, "structure_is_from": "our own calculations"}, {"formula": "Sr6Ir", "space_group": "Pnma", "share_of_atoms": 0.318, "formation_energy_eV_per_atom": -0.158, "structure_is_from": "Alexandria"}], "energy_above_that_mixture_meV_per_atom": -52}, "notes_on_the_results": {"notes": ["Another structure of this formula, one from OQMD in space group Cmcm, lies 27 meV per atom above the crystal.", "The relaxed crystal is itself among the listed phases, one built by analogy with a form of CaIr.", "No lower state came from starting with parallel spins."]}, "run_times": {"relaxation_and_ground_state": ["The learned potential PET-MAD, first guess at the structure, which DFT may not use (4 atoms): 13 s on 4 vCPUs (Intel Xeon).", "Our DFT code, r²SCAN single point, 4 runs (4 atoms): from 4 s (392 k-points, light settings) to 9 s (392 k-points, spin-polarised, light settings) on 4 vCPUs (AMD EPYC), summing to 24 s.", "Our DFT code, r²SCAN relaxation (4 atoms, 8×8×8 k-mesh, 4 steps): 6 s on 4 vCPUs (AMD EPYC).", "Our DFT code, r²SCAN relaxation (4 atoms, 2,366 k-points, 3 steps): 8 s on 16 vCPUs (AMD EPYC).", "Our DFT code, r²SCAN single point with band energies (4 atoms, 8×8×8 k-mesh, bands at 188 k-points): 11 s on 4 vCPUs (AMD EPYC).", "Our DFT code, r²SCAN single point with density of states (4 atoms, 1,452 k-points): 16 s on 4 vCPUs (AMD EPYC).", "Our DFT code, r²SCAN+SOC single point with density of states (4 atoms, 1,452 k-points): 12 s on 16 vCPUs (AMD EPYC).", "Together these used 10 vCPU-minutes."]}}